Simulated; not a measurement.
{"material": "amorphous Ge₂₉As₂₆Se₃₀Te₁₅", "family": "selector and phase-change alloys", "design": {"base": "Se", "second": "Te", "second_percent": 15, "third": "Ge", "third_percent": 29, "fourth": "As", "fourth_percent": 26}, "nominal_atomic_percent": {"As": 26.0, "Ge": 29.0, "Se": 30.0, "Te": 15.0}, "method": "One cell of this glass, which learned potentials quenched from the melt and DFT then relaxed. One cell's values scatter about the glass's. The melts were cooled under a load, which was chosen to bring six trial glasses near their measured densities. So fast a quench leaves more disorder than a real glass has, and the composition may really crystallise or unmix. The cells were relaxed in r²SCAN+rVV10 at one k-point, without spin, first by VASP and then more tightly by our DFT code, which moved this cell's atoms by up to 1.31 Å. The density, the neighbours, the spectrum and HSE06's levels are our DFT code's, of the cells as it left them. The moduli, the formation energy and any dielectric constant are VASP's, of the cells as VASP had left them. A cell counts as relaxed if no force is over 0.15 eV/Å. A learned potential proposes how the ions follow a strain or a field, and directions in which it slides are pinned. That can leave one cell's modulus a fifth too high. The moduli are Voigt's averages, an upper bound. Neighbours are counted within 0.4 Å of the sum of their covalent radii but not across four-membered rings, and their means are over the atoms. The mean bond length averages each kind of bond's median. The formation energy is from the elements' crystals and molecules, whose runs had their own cutoff and k-meshes, with no correction. The electrons' responses are plain r²SCAN's. The spectrum is our DFT code's, of independent electrons on a 2×2×2 mesh, with the empty bands raised by HSE06's shift. Tauc's line is fitted where α is 100,000 to 400,000 per cm. The index is at 1550 nm, from that spectrum alone. The index leaves out the defects' absorption, below the Tauc gap or under 0.25 eV in r²SCAN. From that cut up to the foot of the range of Tauc's fit, or to 0.2 eV above the cut if that is higher, ε₂ is capped by a curve of Tauc's form, (1 − cut/E)², which is scaled to meet the spectrum there, so that ε₂ falls to zero with no step. That shape is a choice. The cut, and the share of ε₂ that the cap keeps, are the whole glass's. A nearly gapless cell's index can be a fifth from the others'. In plain r²SCAN this cell's gap is 0.83 eV at Γ, but 0.69 eV on the spectrum's mesh, so a gap at Γ overstates its band gap.", "check_against_measurements": {"summary": "Against measurements on chalcogenide films and glasses, this method's mean error, and its root-mean-square error in a change, were: density 3% low and 4% (32 cases, and 1 with no value); Young's modulus 14% low and 20% (32 cases); index 7% high and 11% (18 cases); dielectric constant κ 4% high and 24% (8 cases, and 2 with no value); Tauc gap 22% low and 29% (27 cases). Over amorphous materials of all sorts, they were 1% high and 2% for 50 bond lengths, and 1% high and 13% for 53 coordination numbers. Between like materials the Tauc gap did no better than predicting no change. There were too few cases to judge dielectric constant κ. No formation energy or thermal conductivity was compared. The check didn't have the cap on the spectrum, or our DFT code's relaxation, spectra and levels, so the errors with those are untested.", "properties": {"density": {"bar": "met", "least_change_taken_as_resolved": "10%"}, "Young's modulus": {"bar": "missed, with an error in a change of 20%, against a bar of 13% and 44% for predicting no change", "least_change_taken_as_resolved": "22%"}, "refractive index": {"bar": "missed, with an error in a change of 11%, against a bar of 3.5% and 22% for predicting no change", "least_change_taken_as_resolved": "13%"}, "mean bond length": {"bar": "missed, with an error in a change of 2.7% among films, against a bar of 2% and 22% for predicting no change", "least_change_taken_as_resolved": "4%"}, "mean coordination number": {"bar": "missed, with an error in a change of 13% (15% among films), against a bar of 10% and 69% for predicting no change", "least_change_taken_as_resolved": "17%"}}, "failed": {"Tauc gap, between like materials": "an error in a change of 29%, against a bar of 9% and 24% for predicting no change"}}, "atoms_in_the_cell": {"As": 26, "Ge": 29, "Se": 30, "Te": 15}, "density_g_per_cm3": 4.836, "youngs_modulus_gpa": null, "mean_coordination": 2.82, "mean_bond_length_angstrom": 2.493, "formation_energy_ev_per_atom": -0.03, "static_dielectric_constant": null, "refractive_index": 3.407, "tauc_gap_ev": 0.965, "bulk_modulus_gpa": null, "shear_modulus_gpa": null, "electronic_dielectric_constant": null, "hse06_gap_between_levels_at_gamma_ev": 1.149, "failures": [], "structure_from_the_learned_potential": {"cubic_cell_side_angstrom": 14.189, "positions_angstrom": {"As": [[7.081, 12.676, 5.496], [0.052, 0.549, 12.437], [12.517, 8.821, 10.155], [1.227, 6.941, 8.652], [8.293, 10.582, 4.836], [4.836, 10.052, 2.893], [6.396, 0.955, 10.234], [5.141, 6.903, 1.214], [1.738, 9.587, 12.37], [1.033, 2.697, 13.124], [3.518, 5.16, 0.546], [7.53, 5.615, 9.43], [5.978, 11.677, 0.383], [9.069, 12.833, 12.084], [7.18, 9.345, 2.969], [7.89, 10.142, 0.713], [12.122, 11.967, 4.507], [6.8, 6.852, 13.547], [6.644, 12.531, 12.369], [8.76, 0.18, 10.127], [8.632, 6.451, 1.009], [3.956, 11.064, 10.303], [9.238, 4.432, 4.807], [8.541, 14.16, 4.096], [13.713, 3.324, 9.557], [9.63, 11.798, 1.132]], "Ge": [[12.563, 7.39, 1.308], [6.455, 4.559, 12.697], [5.325, 12.321, 3.805], [4.376, 8.456, 4.738], [13.552, 4.134, 2.218], [7.848, 11.699, 8.31], [12.225, 0.249, 4.822], [7.173, 8.558, 10.413], [8.806, 3.918, 12.332], [10.007, 1.848, 11.547], [4.078, 9.447, 8.402], [9.021, 6.804, 5.527], [9.802, 12.052, 3.575], [1.778, 6.09, 6.0], [4.578, 3.784, 4.913], [12.279, 0.81, 0.482], [13.744, 10.456, 11.562], [2.291, 14.123, 2.628], [6.599, 7.099, 4.863], [1.242, 12.651, 14.139], [7.495, 3.748, 6.445], [11.437, 10.271, 0.517], [13.97, 6.865, 10.69], [12.506, 1.572, 10.906], [1.011, 2.763, 5.272], [0.022, 12.311, 9.971], [14.149, 9.063, 8.279], [1.067, 7.249, 12.802], [11.219, 8.911, 6.206]], "Se": [[1.415, 3.694, 10.97], [9.965, 7.451, 7.636], [6.481, 13.441, 1.982], [10.275, 8.273, 4.107], [2.972, 6.729, 3.854], [0.212, 13.097, 2.192], [14.14, 0.809, 6.162], [4.949, 3.34, 14.061], [12.449, 11.71, 13.105], [0.56, 6.575, 0.853], [6.163, 1.968, 5.718], [8.405, 3.46, 8.626], [13.519, 8.416, 6.052], [3.435, 7.328, 9.392], [5.533, 4.819, 10.536], [3.02, 9.722, 6.301], [13.975, 4.792, 5.101], [5.293, 9.598, 11.612], [3.264, 6.33, 12.633], [5.91, 0.622, 12.526], [0.858, 11.272, 7.993], [5.787, 5.5, 6.601], [12.339, 5.192, 10.229], [9.202, 5.938, 11.135], [11.679, 5.716, 2.666], [3.307, 13.977, 0.54], [12.897, 9.555, 2.261], [3.341, 13.342, 4.613], [9.589, 4.339, 0.362], [2.02, 10.307, 0.39]], "Te": [[6.626, 5.349, 2.766], [2.176, 2.529, 2.938], [11.242, 3.426, 6.164], [1.767, 14.137, 10.516], [10.039, 0.775, 6.313], [12.041, 13.678, 9.389], [11.023, 11.431, 6.878], [2.784, 3.571, 6.996], [12.743, 3.425, 13.742], [9.598, 0.867, 13.93], [11.713, 1.969, 2.882], [9.124, 10.485, 10.46], [10.944, 7.973, 13.501], [6.604, 9.226, 7.79], [5.422, 12.885, 8.963]]}}, "structure_relaxed_by_dft": {"cubic_cell_side_angstrom": 14.199, "positions_angstrom": {"As": [[6.819, 12.465, 5.491], [14.059, 0.407, 12.464], [12.628, 8.777, 9.861], [1.508, 7.193, 8.154], [8.14, 10.488, 4.764], [4.833, 10.031, 2.732], [6.347, 1.118, 10.257], [4.995, 6.919, 1.228], [1.741, 9.652, 12.163], [0.995, 2.371, 13.353], [3.484, 5.168, 0.353], [7.881, 5.7, 9.383], [5.941, 11.806, 0.335], [9.081, 13.09, 12.279], [7.17, 9.355, 2.783], [7.907, 10.341, 0.609], [11.982, 11.998, 4.519], [6.793, 6.998, 13.707], [6.648, 12.676, 12.336], [8.736, 0.342, 10.265], [8.552, 6.538, 1.22], [4.037, 11.29, 10.311], [9.241, 4.479, 4.597], [8.335, 14.095, 4.307], [13.948, 3.191, 9.622], [9.691, 11.896, 1.193]], "Ge": [[12.611, 7.265, 1.166], [6.593, 4.739, 12.699], [5.194, 12.291, 3.683], [4.386, 8.624, 4.721], [12.99, 3.638, 3.387], [8.043, 11.836, 8.301], [11.877, 0.24, 5.022], [7.35, 8.742, 10.53], [8.966, 4.157, 12.438], [9.987, 2.032, 11.642], [4.278, 9.681, 8.43], [8.919, 6.854, 5.292], [9.667, 12.065, 3.654], [2.659, 5.713, 6.092], [4.43, 3.525, 5.626], [12.012, 0.477, 0.651], [13.706, 10.412, 11.41], [2.191, 14.13, 2.501], [6.43, 7.06, 5.012], [1.163, 12.528, 14.012], [7.77, 3.778, 6.455], [11.45, 10.277, 0.567], [14.167, 6.828, 10.18], [12.471, 1.608, 10.954], [1.255, 2.426, 5.512], [14.085, 12.328, 9.861], [0.022, 9.191, 8.01], [1.187, 7.262, 12.364], [11.241, 8.863, 6.068]], "Se": [[1.448, 3.55, 11.269], [9.889, 7.434, 7.412], [6.349, 13.547, 1.959], [10.195, 8.38, 3.954], [2.642, 7.142, 4.086], [0.047, 13.218, 2.016], [13.91, 0.742, 6.21], [5.013, 3.443, 13.928], [12.259, 11.58, 12.929], [0.266, 6.226, 0.104], [6.352, 1.969, 6.025], [8.858, 3.606, 8.573], [13.512, 8.284, 5.904], [3.484, 7.634, 9.402], [5.833, 4.992, 10.47], [3.337, 10.12, 6.303], [0.496, 4.686, 5.537], [5.342, 9.781, 11.614], [3.423, 6.39, 12.471], [5.736, 0.678, 12.5], [0.79, 11.441, 7.834], [5.974, 5.443, 6.849], [12.545, 5.126, 9.967], [9.462, 6.088, 11.145], [12.048, 5.9, 3.021], [3.214, 13.871, 0.424], [13.101, 9.449, 2.048], [3.055, 13.048, 4.421], [9.749, 4.592, 0.474], [2.04, 10.195, 0.226]], "Te": [[6.288, 5.366, 2.914], [2.223, 2.466, 3.069], [11.527, 4.204, 5.747], [1.606, 14.129, 10.562], [9.717, 0.508, 6.494], [11.9, 13.716, 9.399], [10.994, 11.313, 6.88], [2.975, 2.114, 7.388], [12.825, 3.053, 0.069], [9.321, 1.046, 13.976], [11.004, 1.562, 2.963], [9.269, 10.665, 10.457], [10.584, 8.008, 13.767], [6.788, 9.34, 7.901], [5.49, 13.074, 8.938]]}}, "structure_as_vasp_had_left_it": {"cubic_cell_side_angstrom": 14.197, "positions_angstrom": {"As": [[7.022, 12.555, 5.466], [14.193, 0.569, 12.403], [12.533, 8.859, 10.143], [1.236, 6.887, 8.644], [8.294, 10.518, 4.774], [4.915, 10.012, 2.81], [6.345, 1.002, 10.249], [5.05, 6.889, 1.244], [1.772, 9.542, 12.336], [0.994, 2.695, 13.092], [3.495, 5.092, 0.523], [7.6, 5.612, 9.379], [5.961, 11.702, 0.342], [9.115, 12.964, 12.241], [7.249, 9.334, 2.852], [7.914, 10.211, 0.618], [12.124, 12.05, 4.484], [6.774, 6.904, 13.622], [6.668, 12.577, 12.34], [8.732, 0.206, 10.218], [8.565, 6.494, 1.115], [3.933, 11.105, 10.328], [9.301, 4.413, 4.856], [8.509, 14.138, 4.196], [13.685, 3.339, 9.475], [9.681, 11.807, 1.121]], "Ge": [[12.576, 7.321, 1.319], [6.471, 4.623, 12.698], [5.31, 12.274, 3.735], [4.45, 8.493, 4.714], [13.505, 4.005, 2.252], [7.968, 11.765, 8.364], [12.09, 0.335, 4.944], [7.262, 8.646, 10.389], [8.826, 4.02, 12.359], [9.968, 1.929, 11.572], [4.097, 9.485, 8.415], [9.016, 6.79, 5.517], [9.801, 12.069, 3.579], [2.032, 6.0, 6.08], [4.587, 3.638, 5.039], [12.147, 0.788, 0.552], [13.805, 10.485, 11.555], [2.268, 14.055, 2.57], [6.571, 7.097, 5.053], [1.27, 12.589, 14.004], [7.543, 3.667, 6.473], [11.491, 10.259, 0.5], [13.933, 6.853, 10.681], [12.464, 1.582, 10.867], [1.084, 2.739, 5.286], [0.018, 12.32, 9.928], [14.183, 9.018, 8.271], [1.032, 7.219, 12.811], [11.275, 8.898, 6.215]], "Se": [[1.358, 3.734, 10.935], [9.891, 7.532, 7.624], [6.438, 13.453, 1.935], [10.288, 8.261, 4.112], [3.06, 6.765, 3.871], [0.162, 13.126, 2.05], [14.07, 0.883, 6.205], [4.962, 3.339, 14.023], [12.424, 11.726, 13.077], [0.536, 6.458, 0.846], [6.155, 1.852, 5.882], [8.46, 3.442, 8.678], [13.541, 8.269, 6.076], [3.449, 7.366, 9.392], [5.576, 4.92, 10.524], [3.107, 9.769, 6.272], [0.108, 4.874, 4.997], [5.318, 9.67, 11.619], [3.245, 6.261, 12.623], [5.798, 0.604, 12.515], [0.851, 11.25, 7.964], [5.782, 5.431, 6.707], [12.3, 5.218, 10.068], [9.203, 6.023, 11.126], [11.757, 5.703, 2.797], [3.306, 13.95, 0.488], [12.975, 9.502, 2.204], [3.225, 13.126, 4.534], [9.645, 4.481, 0.383], [2.097, 10.259, 0.339]], "Te": [[6.555, 5.422, 2.863], [2.321, 2.434, 2.996], [11.373, 4.036, 6.216], [1.722, 0.002, 10.493], [9.878, 0.606, 6.38], [12.01, 13.649, 9.35], [11.007, 11.43, 6.829], [2.807, 3.385, 7.139], [12.715, 3.419, 13.772], [9.45, 0.962, 13.969], [11.518, 1.984, 2.964], [9.222, 10.543, 10.497], [10.963, 7.965, 13.522], [6.631, 9.339, 7.789], [5.415, 12.926, 8.971]]}}, "notes_on_the_results": {"why_null": "Values of youngs_modulus_gpa, bulk_modulus_gpa, shear_modulus_gpa, electronic_dielectric_constant and static_dielectric_constant that aren't known to be sound are left out."}, "run_times": ["melt and quench on a learned NEP in LAMMPS, and an anneal on PET-MAD-S 1.6, 6 runs (100 atoms): 1,023 to 1,179 s each on 4 vCPUs (AMD EPYC).", "r²SCAN+rVV10 relaxation in our DFT code, 6 runs (100 atoms): 71 to 531 s each on 8 vCPUs (AMD EPYC, Intel Xeon).", "r²SCAN optical spectrum and HSE06 levels in our DFT code, 6 runs (100 atoms): 107 to 192 s each on 16 vCPUs (AMD EPYC, Intel Xeon)."]}